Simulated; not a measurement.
{"series": "The ions of CoX, in the gas", "what_changes": "the ligand X", "about": "These values are gathered from the members' own records, and the series may have further members that aren't given here. A pair of members is compared in the methods that have both. The methods disagree on it if two put it in opposite orders, each by more than any stated margin, and it's otherwise too close to tell if one is within that margin. Signs are counted likewise. A percentage is null where the mean size is within the margin. Agreement between methods doesn't show that they're right.", "quantities": [{"quantity": "the vertical ionisation energy, in eV", "methods_and_checks": ["Single points in PySCF, in a triple-zeta basis with diffuse functions (quadruple zeta for CCSD(T)), on ωB97X-D3(BJ) structures, with a shared spin–orbit shift and, unless the value is vertical, zero-point energy. A member may never have been made. The check that follows covers only the members that are marked as within it. On 24 measured vertical ionisation energies of transition metals' compounds (d⁰ and d¹⁰ halides and oxides, metallocenes and two carbonyls), ωB97M-V is off by a mean of 0.22 eV (2.3%), which passes the limit of 5% that was set beforehand, as do its trends."], "members": [{"member": "CoCp (X = Cp)", "note": "It's within the check.", "ωB97M-V": 6.71, "PBE0-D3(BJ)": 6.61, "r²SCAN-D4": 6.69, "B2GP-PLYP-D3(BJ)": 7.03, "CCSD(T)": 6.82}, {"member": "Co(MeCp) (X = MeCp, methylcyclopentadienyl)", "note": "It's within the check.", "ωB97M-V": 6.56, "PBE0-D3(BJ)": 6.45, "r²SCAN-D4": 6.51, "B2GP-PLYP-D3(BJ)": 6.88, "CCSD(T)": 6.64}, {"member": "Co(EtCp) (X = EtCp, ethylcyclopentadienyl)", "note": "It's within the check.", "ωB97M-V": 6.53, "PBE0-D3(BJ)": 6.41, "r²SCAN-D4": 6.49, "B2GP-PLYP-D3(BJ)": 6.85, "CCSD(T)": 6.61}, {"member": "Co(allyl) (X = allyl, allyl)", "note": "In ωB97M-V, Co(allyl)⁺ at the neutral's structure is a mixture of spins (⟨S²⟩ is 1.21, against 0.75 for a pure doublet), and no energy is corrected for that.", "ωB97M-V": 6.72, "PBE0-D3(BJ)": 6.69, "r²SCAN-D4": 6.65, "B2GP-PLYP-D3(BJ)": 6.8, "CCSD(T)": 6.68}, {"member": "CoH (X = H)", "note": "In the reference determinant of CCSD(T), CoH is a mixture of spins (⟨S²⟩ is 2.36, against 2.00 for a pure triplet), which makes CCSD(T) and B2GP-PLYP-D3(BJ) less sure. In B2GP-PLYP-D3(BJ), CoH slid away from the electronic state that it started in.", "ωB97M-V": 8.06, "PBE0-D3(BJ)": 7.95, "r²SCAN-D4": 8.18, "B2GP-PLYP-D3(BJ)": 7.49, "CCSD(T)": 7.9}, {"member": "CoMe (X = Me)", "note": "In the reference determinant of CCSD(T), CoMe is a mixture of spins (⟨S²⟩ is 2.45, against 2.00 for a pure triplet), which makes CCSD(T) and B2GP-PLYP-D3(BJ) less sure. In B2GP-PLYP-D3(BJ), CoMe slid away from the electronic state that it started in.", "ωB97M-V": 7.63, "PBE0-D3(BJ)": 7.48, "r²SCAN-D4": 7.68, "B2GP-PLYP-D3(BJ)": 7.16, "CCSD(T)": 7.51}, {"member": "Co(SiH3) (X = SiH3, silyl)", "ωB97M-V": 7.9, "PBE0-D3(BJ)": 7.75, "r²SCAN-D4": 7.92, "B2GP-PLYP-D3(BJ)": 8.1, "CCSD(T)": 7.81}, {"member": "Co(SiCl3) (X = SiCl3, trichlorosilyl)", "ωB97M-V": 8.54, "PBE0-D3(BJ)": 8.38, "r²SCAN-D4": 8.39, "B2GP-PLYP-D3(BJ)": 8.77, "CCSD(T)": 8.48}, {"member": "CoF (X = F)", "note": "The methods disagree on the spin of CoF: the quintet is lower in B2GP-PLYP-D3(BJ), by up to 0.10 eV. The relaxed CoF is taken as the triplet in every method. In ωB97M-V, CoF is a mixture of spins (⟨S²⟩ is 2.34, against 2.00 for a pure triplet), and no energy is corrected for that.", "ωB97M-V": 8.77, "PBE0-D3(BJ)": 8.7, "r²SCAN-D4": 8.87, "B2GP-PLYP-D3(BJ)": 8.53, "CCSD(T)": 8.64}, {"member": "CoCl (X = Cl)", "note": "The lowest state of CoCl⁺ at the neutral's structure differs from the neutral's by more than one electron's orbital, so a spectrum's first strong band may be another's. In the reference determinant of CCSD(T), CoCl is a mixture of spins (⟨S²⟩ is 2.62, against 2.00 for a pure triplet), which makes CCSD(T) and B2GP-PLYP-D3(BJ) less sure. Its own record has more doubts.", "ωB97M-V": 8.77, "PBE0-D3(BJ)": 8.61, "r²SCAN-D4": 8.72, "B2GP-PLYP-D3(BJ)": 8.27, "CCSD(T)": 8.57}, {"member": "CoBr (X = Br)", "note": "The lowest state of CoBr⁺ at the neutral's structure differs from the neutral's by more than one electron's orbital, so a spectrum's first strong band may be another's. In the reference determinant of B2GP-PLYP-D3(BJ), CoBr is a mixture of spins (⟨S²⟩ is 2.90, against 2.00 for a pure triplet), which makes B2GP-PLYP-D3(BJ) less sure. Its own record has more doubts.", "ωB97M-V": 8.67, "PBE0-D3(BJ)": 8.48, "r²SCAN-D4": 8.56, "B2GP-PLYP-D3(BJ)": 8.11, "CCSD(T)": 8.56}, {"member": "CoI (X = I)", "note": "In r²SCAN-D4, CoI⁺ at the neutral's structure slid away from the electronic state that it started in.", "ωB97M-V": 8.39, "PBE0-D3(BJ)": 8.17, "r²SCAN-D4": 8.12, "B2GP-PLYP-D3(BJ)": 8.62, "CCSD(T)": 8.26}, {"member": "Co(NH2) (X = NH2, amido)", "note": "In ωB97M-V, Co(NH2) is a mixture of spins (⟨S²⟩ is 2.20, against 2.00 for a pure triplet), and no energy is corrected for that.", "ωB97M-V": 7.49, "PBE0-D3(BJ)": 7.34, "r²SCAN-D4": 7.41, "B2GP-PLYP-D3(BJ)": 7.28, "CCSD(T)": 7.4}, {"member": "Co(NMe2) (X = NMe2, dimethylamido)", "note": "The methods disagree on the spin of Co(NMe2): the quintet is lower in B2GP-PLYP-D3(BJ), by up to 0.04 eV. The relaxed Co(NMe2) is taken as the triplet in every method. The lowest state of Co(NMe2)⁺ at the neutral's structure differs from the neutral's by more than one electron's orbital, so a spectrum's first strong band may be another's. Its own record has more doubts.", "ωB97M-V": 6.76, "PBE0-D3(BJ)": 6.61, "r²SCAN-D4": 6.65, "B2GP-PLYP-D3(BJ)": 6.21, "CCSD(T)": 6.8}, {"member": "Co(OH) (X = OH, hydroxo)", "note": "The lowest state of Co(OH)⁺ at the neutral's structure differs from the neutral's by more than one electron's orbital, so a spectrum's first strong band may be another's. In ωB97M-V, Co(OH) is a mixture of spins (⟨S²⟩ is 2.29, against 2.00 for a pure triplet), and no energy is corrected for that.", "ωB97M-V": 8.12, "PBE0-D3(BJ)": 8.0, "r²SCAN-D4": 8.12, "B2GP-PLYP-D3(BJ)": 7.88, "CCSD(T)": 8.02}, {"member": "Co(OMe) (X = OMe, methoxo)", "note": "The methods disagree on the spin of Co(OMe): the quintet is lower in B2GP-PLYP-D3(BJ), by up to 0.05 eV. The relaxed Co(OMe) is taken as the triplet in every method. The lowest state of Co(OMe)⁺ at the neutral's structure differs from the neutral's by more than one electron's orbital, so a spectrum's first strong band may be another's. Its own record has more doubts.", "ωB97M-V": 7.79, "PBE0-D3(BJ)": 7.63, "r²SCAN-D4": 7.66, "B2GP-PLYP-D3(BJ)": 7.62, "CCSD(T)": 7.72}, {"member": "Co(O2CH) (X = O2CH, formato)", "note": "In the reference determinant of B2GP-PLYP-D3(BJ), Co(O2CH) is a mixture of spins (⟨S²⟩ is 2.97, against 2.00 for a pure triplet), which makes B2GP-PLYP-D3(BJ) less sure. In B2GP-PLYP-D3(BJ), Co(O2CH) slid away from the electronic state that it started in.", "ωB97M-V": 7.89, "PBE0-D3(BJ)": 7.75, "r²SCAN-D4": 7.85, "B2GP-PLYP-D3(BJ)": 7.46, "CCSD(T)": 7.81}, {"member": "Co(OAc) (X = OAc, acetato)", "note": "In the reference determinant of CCSD(T), Co(OAc) is a mixture of spins (⟨S²⟩ is 2.88, against 2.00 for a pure triplet), which makes CCSD(T) and B2GP-PLYP-D3(BJ) less sure. In B2GP-PLYP-D3(BJ), Co(OAc) slid away from the electronic state that it started in.", "ωB97M-V": 7.56, "PBE0-D3(BJ)": 7.4, "r²SCAN-D4": 7.48, "B2GP-PLYP-D3(BJ)": 7.18, "CCSD(T)": 7.38}, {"member": "Co(acac) (X = acac, acetylacetonato)", "note": "In the reference determinant of B2GP-PLYP-D3(BJ), Co(acac) is a mixture of spins (⟨S²⟩ is 2.86, against 2.00 for a pure triplet), which makes B2GP-PLYP-D3(BJ) less sure. In B2GP-PLYP-D3(BJ), Co(acac) slid away from the electronic state that it started in.", "ωB97M-V": 6.76, "PBE0-D3(BJ)": 6.62, "r²SCAN-D4": 6.8, "B2GP-PLYP-D3(BJ)": 6.32, "CCSD(T)": 6.72}, {"member": "Co(iPr-amd) (X = iPr-amd, N,N'-diisopropylacetamidinato)", "note": "In the reference determinant of B2GP-PLYP-D3(BJ), Co(iPr-amd) is a mixture of spins (⟨S²⟩ is 2.98, against 2.00 for a pure triplet), which makes B2GP-PLYP-D3(BJ) less sure. In B2GP-PLYP-D3(BJ), Co(iPr-amd) slid away from the electronic state that it started in.", "ωB97M-V": 6.09, "PBE0-D3(BJ)": 5.92, "r²SCAN-D4": 5.97, "B2GP-PLYP-D3(BJ)": 5.67}], "agreement": {"all methods": {"on_each_member's_sign": {"agree": 20, "disagree": 0}, "on_each_pair's_order": {"agree": 155, "disagree": 24, "too_close_to_tell": 11}}, "PBE0-D3(BJ) against ωB97M-V": {"on_each_member's_sign": {"agree": 20, "disagree": 0}, "on_each_pair's_order": {"agree": 180, "disagree": 0, "too_close_to_tell": 10}, "mean_difference": -0.138, "mean_absolute_difference_as_percent_of_the_mean_size": 1.8, "mean_absolute_difference_in_changes_between_members_as_percent_of_their_mean_size": 4.6}, "r²SCAN-D4 against ωB97M-V": {"on_each_member's_sign": {"agree": 20, "disagree": 0}, "on_each_pair's_order": {"agree": 177, "disagree": 2, "too_close_to_tell": 11}, "mean_difference": -0.0495, "mean_absolute_difference_as_percent_of_the_mean_size": 1.1, "mean_absolute_difference_in_changes_between_members_as_percent_of_their_mean_size": 10.4}, "B2GP-PLYP-D3(BJ) against ωB97M-V": {"on_each_member's_sign": {"agree": 20, "disagree": 0}, "on_each_pair's_order": {"agree": 160, "disagree": 17, "too_close_to_tell": 13}, "mean_difference": -0.174, "mean_absolute_difference_as_percent_of_the_mean_size": 4.5, "mean_absolute_difference_in_changes_between_members_as_percent_of_their_mean_size": 39.1}, "CCSD(T) against ωB97M-V": {"on_each_member's_sign": {"agree": 19, "disagree": 0}, "on_each_pair's_order": {"agree": 159, "disagree": 0, "too_close_to_tell": 12}, "mean_difference": -0.0679, "mean_absolute_difference_as_percent_of_the_mean_size": 1.3, "mean_absolute_difference_in_changes_between_members_as_percent_of_their_mean_size": 10.9}}}, {"quantity": "the adiabatic ionisation energy, in eV", "methods_and_checks": ["Single points in PySCF, in a triple-zeta basis with diffuse functions (quadruple zeta for CCSD(T)), on ωB97X-D3(BJ) structures, with a shared spin–orbit shift and, unless the value is vertical, zero-point energy. A member may never have been made. Each ion has the lowest form that any start reached. Other isomers weren't searched for, and may lie lower. The check that follows covers only the members that are marked as within it. On 23 measured adiabatic ionisation energies of transition metals' compounds (small oxides, carbonyls, Cp compounds and three monofluorides), ωB97M-V is off by a mean of 0.22 eV (2.9%), which passes the limit of 5% that was set beforehand, as do its trends."], "members": [{"member": "CoCp (X = Cp)", "note": "It's within the check.", "ωB97M-V": 6.74, "PBE0-D3(BJ)": 6.64, "r²SCAN-D4": 6.72, "B2GP-PLYP-D3(BJ)": 7.06, "CCSD(T)": 6.86}, {"member": "Co(MeCp) (X = MeCp, methylcyclopentadienyl)", "note": "It's within the check.", "ωB97M-V": 6.55, "PBE0-D3(BJ)": 6.43, "r²SCAN-D4": 6.5, "B2GP-PLYP-D3(BJ)": 6.88, "CCSD(T)": 6.64}, {"member": "Co(EtCp) (X = EtCp, ethylcyclopentadienyl)", "note": "It's within the check.", "ωB97M-V": 6.5, "PBE0-D3(BJ)": 6.4, "r²SCAN-D4": 6.44, "B2GP-PLYP-D3(BJ)": 6.85, "CCSD(T)": 6.59}, {"member": "Co(allyl) (X = allyl, allyl)", "note": "In ωB97M-V, Co(allyl)⁺ is a mixture of spins (⟨S²⟩ is 1.15, against 0.75 for a pure doublet), and no energy is corrected for that.", "ωB97M-V": 6.6, "PBE0-D3(BJ)": 6.59, "r²SCAN-D4": 6.54, "B2GP-PLYP-D3(BJ)": 6.71, "CCSD(T)": 6.55}, {"member": "CoH (X = H)", "note": "In the reference determinant of CCSD(T), CoH is a mixture of spins (⟨S²⟩ is 2.36, against 2.00 for a pure triplet), which makes CCSD(T) and B2GP-PLYP-D3(BJ) less sure. In B2GP-PLYP-D3(BJ), CoH slid away from the electronic state that it started in.", "ωB97M-V": 8.07, "PBE0-D3(BJ)": 7.96, "r²SCAN-D4": 8.19, "B2GP-PLYP-D3(BJ)": 7.5, "CCSD(T)": 7.9}, {"member": "CoMe (X = Me)", "note": "In the reference determinant of CCSD(T), CoMe is a mixture of spins (⟨S²⟩ is 2.45, against 2.00 for a pure triplet), which makes CCSD(T) and B2GP-PLYP-D3(BJ) less sure. In B2GP-PLYP-D3(BJ), CoMe slid away from the electronic state that it started in.", "ωB97M-V": 7.62, "PBE0-D3(BJ)": 7.46, "r²SCAN-D4": 7.65, "B2GP-PLYP-D3(BJ)": 7.15, "CCSD(T)": 7.49}, {"member": "Co(SiH3) (X = SiH3, silyl)", "ωB97M-V": 7.71, "PBE0-D3(BJ)": 7.56, "r²SCAN-D4": 7.75, "B2GP-PLYP-D3(BJ)": 7.87, "CCSD(T)": 7.62}, {"member": "Co(SiCl3) (X = SiCl3, trichlorosilyl)", "note": "Co(SiCl3)⁺ has 1 new Co–Cl contact at a bonding distance (2.37 Å). So this value isn't comparable with an intact ion's. The methods disagree on the spin of Co(SiCl3)⁺: the doublet is lower in B2GP-PLYP-D3(BJ), by up to 0.19 eV. The relaxed Co(SiCl3)⁺ is taken as the quartet in every method.", "ωB97M-V": 7.99, "PBE0-D3(BJ)": 7.88, "r²SCAN-D4": 7.85, "B2GP-PLYP-D3(BJ)": 8.35, "CCSD(T)": 7.95}, {"member": "CoF (X = F)", "note": "The methods disagree on the spin of CoF: the quintet is lower in B2GP-PLYP-D3(BJ), by up to 0.10 eV. The relaxed CoF is taken as the triplet in every method. In ωB97M-V, CoF is a mixture of spins (⟨S²⟩ is 2.34, against 2.00 for a pure triplet), and no energy is corrected for that.", "ωB97M-V": 8.71, "PBE0-D3(BJ)": 8.63, "r²SCAN-D4": 8.8, "B2GP-PLYP-D3(BJ)": 8.47, "CCSD(T)": 8.56}, {"member": "CoCl (X = Cl)", "note": "In the reference determinant of CCSD(T), CoCl is a mixture of spins (⟨S²⟩ is 2.62, against 2.00 for a pure triplet), which makes CCSD(T) and B2GP-PLYP-D3(BJ) less sure. In B2GP-PLYP-D3(BJ), CoCl slid away from the electronic state that it started in.", "ωB97M-V": 8.75, "PBE0-D3(BJ)": 8.59, "r²SCAN-D4": 8.7, "B2GP-PLYP-D3(BJ)": 8.26, "CCSD(T)": 8.55}, {"member": "CoBr (X = Br)", "note": "In the reference determinant of B2GP-PLYP-D3(BJ), CoBr is a mixture of spins (⟨S²⟩ is 2.90, against 2.00 for a pure triplet), which makes B2GP-PLYP-D3(BJ) less sure. In B2GP-PLYP-D3(BJ), CoBr slid away from the electronic state that it started in. Its own record has more doubts.", "ωB97M-V": 8.64, "PBE0-D3(BJ)": 8.46, "r²SCAN-D4": 8.48, "B2GP-PLYP-D3(BJ)": 8.09, "CCSD(T)": 8.53}, {"member": "CoI (X = I)", "note": "In PBE0-D3(BJ) and r²SCAN-D4, CoI⁺ slid away from the electronic state that it started in.", "ωB97M-V": 8.39, "PBE0-D3(BJ)": 8.12, "r²SCAN-D4": 8.1, "B2GP-PLYP-D3(BJ)": 8.62, "CCSD(T)": 8.26}, {"member": "Co(NH2) (X = NH2, amido)", "note": "In ωB97M-V, Co(NH2) is a mixture of spins (⟨S²⟩ is 2.20, against 2.00 for a pure triplet), and no energy is corrected for that.", "ωB97M-V": 7.32, "PBE0-D3(BJ)": 7.18, "r²SCAN-D4": 7.27, "B2GP-PLYP-D3(BJ)": 7.12, "CCSD(T)": 7.25}, {"member": "Co(NMe2) (X = NMe2, dimethylamido)", "note": "The methods disagree on the spin of Co(NMe2): the quintet is lower in B2GP-PLYP-D3(BJ), by up to 0.04 eV. The relaxed Co(NMe2) is taken as the triplet in every method. In ωB97M-V, Co(NMe2) is a mixture of spins (⟨S²⟩ is 2.20, against 2.00 for a pure triplet), and no energy is corrected for that. Its own record has more doubts.", "ωB97M-V": 6.74, "PBE0-D3(BJ)": 6.6, "r²SCAN-D4": 6.64, "B2GP-PLYP-D3(BJ)": 6.22, "CCSD(T)": 6.81}, {"member": "Co(OH) (X = OH, hydroxo)", "note": "In ωB97M-V, Co(OH) is a mixture of spins (⟨S²⟩ is 2.29, against 2.00 for a pure triplet), and no energy is corrected for that.", "ωB97M-V": 8.04, "PBE0-D3(BJ)": 7.94, "r²SCAN-D4": 8.06, "B2GP-PLYP-D3(BJ)": 7.81, "CCSD(T)": 7.94}, {"member": "Co(OMe) (X = OMe, methoxo)", "note": "The methods disagree on the spin of Co(OMe): the quintet is lower in B2GP-PLYP-D3(BJ), by up to 0.05 eV. The relaxed Co(OMe) is taken as the triplet in every method. In ωB97M-V, Co(OMe) is a mixture of spins (⟨S²⟩ is 2.33, against 2.00 for a pure triplet), and no energy is corrected for that.", "ωB97M-V": 7.67, "PBE0-D3(BJ)": 7.55, "r²SCAN-D4": 7.57, "B2GP-PLYP-D3(BJ)": 7.49, "CCSD(T)": 7.58}, {"member": "Co(O2CH) (X = O2CH, formato)", "note": "In the reference determinant of B2GP-PLYP-D3(BJ), Co(O2CH) is a mixture of spins (⟨S²⟩ is 2.97, against 2.00 for a pure triplet), which makes B2GP-PLYP-D3(BJ) less sure. In B2GP-PLYP-D3(BJ), Co(O2CH) slid away from the electronic state that it started in.", "ωB97M-V": 7.66, "PBE0-D3(BJ)": 7.53, "r²SCAN-D4": 7.63, "B2GP-PLYP-D3(BJ)": 7.26, "CCSD(T)": 7.55}, {"member": "Co(OAc) (X = OAc, acetato)", "note": "In the reference determinant of CCSD(T), Co(OAc) is a mixture of spins (⟨S²⟩ is 2.88, against 2.00 for a pure triplet), which makes CCSD(T) and B2GP-PLYP-D3(BJ) less sure. In B2GP-PLYP-D3(BJ), Co(OAc) slid away from the electronic state that it started in.", "ωB97M-V": 7.3, "PBE0-D3(BJ)": 7.15, "r²SCAN-D4": 7.23, "B2GP-PLYP-D3(BJ)": 6.94, "CCSD(T)": 7.09}, {"member": "Co(acac) (X = acac, acetylacetonato)", "note": "In the reference determinant of B2GP-PLYP-D3(BJ), Co(acac) is a mixture of spins (⟨S²⟩ is 2.86, against 2.00 for a pure triplet), which makes B2GP-PLYP-D3(BJ) less sure. In B2GP-PLYP-D3(BJ), Co(acac) slid away from the electronic state that it started in.", "ωB97M-V": 6.58, "PBE0-D3(BJ)": 6.45, "r²SCAN-D4": 6.61, "B2GP-PLYP-D3(BJ)": 6.15, "CCSD(T)": 6.52}, {"member": "Co(iPr-amd) (X = iPr-amd, N,N'-diisopropylacetamidinato)", "note": "In the reference determinant of B2GP-PLYP-D3(BJ), Co(iPr-amd) is a mixture of spins (⟨S²⟩ is 2.98, against 2.00 for a pure triplet), which makes B2GP-PLYP-D3(BJ) less sure. In B2GP-PLYP-D3(BJ), Co(iPr-amd) slid away from the electronic state that it started in.", "ωB97M-V": 5.85, "PBE0-D3(BJ)": 5.7, "r²SCAN-D4": 5.73, "B2GP-PLYP-D3(BJ)": 5.45}], "agreement": {"all methods": {"on_each_member's_sign": {"agree": 20, "disagree": 0}, "on_each_pair's_order": {"agree": 154, "disagree": 22, "too_close_to_tell": 14}}, "PBE0-D3(BJ) against ωB97M-V": {"on_each_member's_sign": {"agree": 20, "disagree": 0}, "on_each_pair's_order": {"agree": 173, "disagree": 0, "too_close_to_tell": 17}, "mean_difference": -0.131, "mean_absolute_difference_as_percent_of_the_mean_size": 1.7, "mean_absolute_difference_in_changes_between_members_as_percent_of_their_mean_size": 5.2}, "r²SCAN-D4 against ωB97M-V": {"on_each_member's_sign": {"agree": 20, "disagree": 0}, "on_each_pair's_order": {"agree": 173, "disagree": 1, "too_close_to_tell": 16}, "mean_difference": -0.0485, "mean_absolute_difference_as_percent_of_the_mean_size": 1.1, "mean_absolute_difference_in_changes_between_members_as_percent_of_their_mean_size": 10.5}, "B2GP-PLYP-D3(BJ) against ωB97M-V": {"on_each_member's_sign": {"agree": 20, "disagree": 0}, "on_each_pair's_order": {"agree": 160, "disagree": 14, "too_close_to_tell": 16}, "mean_difference": -0.159, "mean_absolute_difference_as_percent_of_the_mean_size": 4.6, "mean_absolute_difference_in_changes_between_members_as_percent_of_their_mean_size": 39.7}, "CCSD(T) against ωB97M-V": {"on_each_member's_sign": {"agree": 19, "disagree": 0}, "on_each_pair's_order": {"agree": 152, "disagree": 1, "too_close_to_tell": 18}, "mean_difference": -0.0705, "mean_absolute_difference_as_percent_of_the_mean_size": 1.4, "mean_absolute_difference_in_changes_between_members_as_percent_of_their_mean_size": 12.2}}}, {"quantity": "the adiabatic electron affinity, in eV", "methods_and_checks": ["Single points in PySCF, in a triple-zeta basis with diffuse functions (quadruple zeta for CCSD(T)), on ωB97X-D3(BJ) structures, with a shared spin–orbit shift and, unless the value is vertical, zero-point energy. A member may never have been made. Each ion has the lowest form that any start reached. Other isomers weren't searched for, and may lie lower. The check that follows covers only the members that are marked as within it. On 36 measured adiabatic electron affinities of transition metals' compounds (mostly oxides and carbonyls, with only two halides), ωB97M-V is off by a mean of 0.20 eV (9.8%), which passes the limit of 12% that was set beforehand, as do its trends."], "members": [{"member": "CoCp (X = Cp)", "note": "CoCp⁻ keeps 1 imaginary mode, of up to 175i cm⁻¹, which pushing the atoms that way didn't remove.", "ωB97M-V": 0.65, "PBE0-D3(BJ)": 0.8, "r²SCAN-D4": 1.0, "B2GP-PLYP-D3(BJ)": 0.78, "CCSD(T)": 0.79}, {"member": "Co(MeCp) (X = MeCp, methylcyclopentadienyl)", "ωB97M-V": 0.64, "PBE0-D3(BJ)": 0.79, "r²SCAN-D4": 0.98, "B2GP-PLYP-D3(BJ)": 0.77, "CCSD(T)": 0.82}, {"member": "Co(EtCp) (X = EtCp, ethylcyclopentadienyl)", "ωB97M-V": 0.66, "PBE0-D3(BJ)": 0.8, "r²SCAN-D4": 0.99, "B2GP-PLYP-D3(BJ)": 0.78, "CCSD(T)": 0.84}, {"member": "Co(allyl) (X = allyl, allyl)", "note": "The methods disagree on the spin of Co(allyl)⁻: the doublet is lower in B2GP-PLYP-D3(BJ), by up to 0.48 eV. The relaxed Co(allyl)⁻ is taken as the quartet in every method. In B2GP-PLYP-D3(BJ) the vertical affinity is above the adiabatic one, by up to 0.29 eV in electronic energy, which a method's own lowest structures and states couldn't give. These are single points on ωB97X-D3(BJ)'s, so at least one of the two values is poor there. Its own record has more doubts.", "ωB97M-V": 0.64, "PBE0-D3(BJ)": 0.78, "r²SCAN-D4": 0.91, "CCSD(T)": 0.78}, {"member": "CoH (X = H)", "note": "The methods disagree on the spin of CoH⁻: the doublet is lower in B2GP-PLYP-D3(BJ), by up to 0.23 eV. The relaxed CoH⁻ is taken as the quartet in every method. In the reference determinant of CCSD(T), CoH is a mixture of spins (⟨S²⟩ is 2.36, against 2.00 for a pure triplet), which makes CCSD(T) and B2GP-PLYP-D3(BJ) less sure. Its own record has more doubts.", "ωB97M-V": 0.5, "PBE0-D3(BJ)": 0.64, "r²SCAN-D4": 0.76, "B2GP-PLYP-D3(BJ)": 0.7, "CCSD(T)": 0.64}, {"member": "CoMe (X = Me)", "note": "The methods disagree on the spin of CoMe⁻: the doublet is lower in B2GP-PLYP-D3(BJ), by up to 0.17 eV. The relaxed CoMe⁻ is taken as the quartet in every method. In the reference determinant of CCSD(T), CoMe is a mixture of spins (⟨S²⟩ is 2.45, against 2.00 for a pure triplet), which makes CCSD(T) and B2GP-PLYP-D3(BJ) less sure. Its own record has more doubts.", "ωB97M-V": 0.51, "PBE0-D3(BJ)": 0.61, "r²SCAN-D4": 0.67, "B2GP-PLYP-D3(BJ)": 0.73, "CCSD(T)": 0.66}, {"member": "Co(SiH3) (X = SiH3, silyl)", "note": "The methods disagree on the spin of Co(SiH3)⁻: the doublet is lower in B2GP-PLYP-D3(BJ), by up to 0.55 eV. The relaxed Co(SiH3)⁻ is taken as the quartet in every method. The double hybrid lies 0.67 eV outside the other functionals' range for this value. Either side may be wrong, as where one determinant describes a species badly. Its own record has more doubts.", "ωB97M-V": 0.74, "PBE0-D3(BJ)": 0.87, "r²SCAN-D4": 0.96, "B2GP-PLYP-D3(BJ)": 0.07, "CCSD(T)": 0.81}, {"member": "Co(SiCl3) (X = SiCl3, trichlorosilyl)", "note": "The methods disagree on the spin of Co(SiCl3)⁻: the doublet is lower in ωB97M-V, by up to 0.09 eV. The relaxed Co(SiCl3)⁻ is taken as the quartet in every method.", "ωB97M-V": 1.51, "PBE0-D3(BJ)": 1.62, "r²SCAN-D4": 1.74, "B2GP-PLYP-D3(BJ)": 1.56, "CCSD(T)": 1.59}, {"member": "CoF (X = F)", "note": "The methods disagree on the spin of CoF: the quintet is lower in B2GP-PLYP-D3(BJ), by up to 0.10 eV. The relaxed CoF is taken as the triplet in every method. In ωB97M-V, CoF is a mixture of spins (⟨S²⟩ is 2.34, against 2.00 for a pure triplet), and no energy is corrected for that.", "ωB97M-V": 1.41, "PBE0-D3(BJ)": 1.48, "r²SCAN-D4": 1.53, "B2GP-PLYP-D3(BJ)": 1.58, "CCSD(T)": 1.6}, {"member": "CoCl (X = Cl)", "note": "In the reference determinant of CCSD(T), CoCl is a mixture of spins (⟨S²⟩ is 2.62, against 2.00 for a pure triplet), which makes CCSD(T) and B2GP-PLYP-D3(BJ) less sure. In B2GP-PLYP-D3(BJ), CoCl slid away from the electronic state that it started in.", "ωB97M-V": 1.36, "PBE0-D3(BJ)": 1.46, "r²SCAN-D4": 1.57, "B2GP-PLYP-D3(BJ)": 1.7, "CCSD(T)": 1.58}, {"member": "CoBr (X = Br)", "note": "The methods disagree on the spin of CoBr⁻: the doublet is lower in B2GP-PLYP-D3(BJ), by up to 0.02 eV. The relaxed CoBr⁻ is taken as the quartet in every method. In the reference determinant of B2GP-PLYP-D3(BJ), CoBr is a mixture of spins (⟨S²⟩ is 2.90, against 2.00 for a pure triplet), which makes B2GP-PLYP-D3(BJ) less sure. Its own record has more doubts.", "ωB97M-V": 1.37, "PBE0-D3(BJ)": 1.48, "r²SCAN-D4": 1.6, "B2GP-PLYP-D3(BJ)": 1.77, "CCSD(T)": 1.51}, {"member": "CoI (X = I)", "note": "The methods disagree on the spin of CoI⁻: the doublet is lower in B2GP-PLYP-D3(BJ), by up to 0.13 eV. The relaxed CoI⁻ is taken as the quartet in every method.", "ωB97M-V": 1.44, "PBE0-D3(BJ)": 1.55, "r²SCAN-D4": 1.69, "B2GP-PLYP-D3(BJ)": 0.99, "CCSD(T)": 1.55}, {"member": "Co(NH2) (X = NH2, amido)", "note": "In ωB97M-V, Co(NH2) is a mixture of spins (⟨S²⟩ is 2.20, against 2.00 for a pure triplet), and no energy is corrected for that.", "ωB97M-V": 0.84, "PBE0-D3(BJ)": 0.93, "r²SCAN-D4": 0.98, "B2GP-PLYP-D3(BJ)": 1.04, "CCSD(T)": 1.06}, {"member": "Co(NMe2) (X = NMe2, dimethylamido)", "note": "The methods disagree on the spin of Co(NMe2): the quintet is lower in B2GP-PLYP-D3(BJ), by up to 0.04 eV. The relaxed Co(NMe2) is taken as the triplet in every method. In ωB97M-V, Co(NMe2) is a mixture of spins (⟨S²⟩ is 2.20, against 2.00 for a pure triplet), and no energy is corrected for that. Its own record has more doubts.", "ωB97M-V": 0.9, "PBE0-D3(BJ)": 0.94, "r²SCAN-D4": 0.95, "B2GP-PLYP-D3(BJ)": 1.07, "CCSD(T)": 1.02}, {"member": "Co(OH) (X = OH, hydroxo)", "note": "In ωB97M-V, Co(OH) is a mixture of spins (⟨S²⟩ is 2.29, against 2.00 for a pure triplet), and no energy is corrected for that.", "ωB97M-V": 1.09, "PBE0-D3(BJ)": 1.16, "r²SCAN-D4": 1.2, "B2GP-PLYP-D3(BJ)": 1.26, "CCSD(T)": 1.27}, {"member": "Co(OMe) (X = OMe, methoxo)", "note": "The methods disagree on the spin of Co(OMe): the quintet is lower in B2GP-PLYP-D3(BJ), by up to 0.05 eV. The relaxed Co(OMe) is taken as the triplet in every method. In ωB97M-V, Co(OMe) is a mixture of spins (⟨S²⟩ is 2.33, against 2.00 for a pure triplet), and no energy is corrected for that.", "ωB97M-V": 1.15, "PBE0-D3(BJ)": 1.21, "r²SCAN-D4": 1.22, "B2GP-PLYP-D3(BJ)": 1.29, "CCSD(T)": 1.3}, {"member": "Co(O2CH) (X = O2CH, formato)", "note": "Co(O2CH)⁻ has 1 stretched or broken Co–O bond (3.23 Å). So this value isn't comparable with an intact ion's. In the reference determinant of B2GP-PLYP-D3(BJ), Co(O2CH) is a mixture of spins (⟨S²⟩ is 2.97, against 2.00 for a pure triplet), which makes B2GP-PLYP-D3(BJ) less sure. In B2GP-PLYP-D3(BJ), Co(O2CH) slid away from the electronic state that it started in.", "ωB97M-V": 1.2, "PBE0-D3(BJ)": 1.32, "r²SCAN-D4": 1.37, "B2GP-PLYP-D3(BJ)": 1.56, "CCSD(T)": 1.32}, {"member": "Co(OAc) (X = OAc, acetato)", "note": "Co(OAc)⁻ has 1 stretched or broken Co–O bond (3.17 Å). So this value isn't comparable with an intact ion's. In the reference determinant of CCSD(T), Co(OAc) is a mixture of spins (⟨S²⟩ is 2.88, against 2.00 for a pure triplet), which makes CCSD(T) and B2GP-PLYP-D3(BJ) less sure. In B2GP-PLYP-D3(BJ), Co(OAc) slid away from the electronic state that it started in.", "ωB97M-V": 1.08, "PBE0-D3(BJ)": 1.19, "r²SCAN-D4": 1.23, "B2GP-PLYP-D3(BJ)": 1.4, "CCSD(T)": 1.34}, {"member": "Co(acac) (X = acac, acetylacetonato)", "note": "In B2GP-PLYP-D3(BJ) the adiabatic affinity is above the vertical detachment energy, by up to 0.29 eV in electronic energy, which a method's own lowest structures and states couldn't give. These are single points on ωB97X-D3(BJ)'s, so at least one of the two values is poor there. In the reference determinant of B2GP-PLYP-D3(BJ), Co(acac) is a mixture of spins (⟨S²⟩ is 2.86, against 2.00 for a pure triplet), which makes B2GP-PLYP-D3(BJ) less sure. Its own record has more doubts.", "ωB97M-V": 0.34, "PBE0-D3(BJ)": 0.46, "r²SCAN-D4": 0.59, "B2GP-PLYP-D3(BJ)": 0.61, "CCSD(T)": 0.46}, {"member": "Co(iPr-amd) (X = iPr-amd, N,N'-diisopropylacetamidinato)", "note": "The methods disagree on the spin of Co(iPr-amd)⁻: the doublet is lower in B2GP-PLYP-D3(BJ), by up to 0.10 eV. The relaxed Co(iPr-amd)⁻ is taken as the quartet in every method. In the reference determinant of B2GP-PLYP-D3(BJ), Co(iPr-amd) is a mixture of spins (⟨S²⟩ is 2.98, against 2.00 for a pure triplet), which makes B2GP-PLYP-D3(BJ) less sure. Its own record has more doubts.", "ωB97M-V": 0.41, "PBE0-D3(BJ)": 0.5, "r²SCAN-D4": 0.63, "B2GP-PLYP-D3(BJ)": 0.64}]}, {"quantity": "the peak of the total cross section for ionisation by electrons, in Å²", "methods_and_checks": ["The binary-encounter-Bethe (BEB) model, on PySCF's Hartree–Fock orbitals with its threshold moved to DFT's ionisation energy, or on G₀W₀'s levels from ωB97X-D3(BJ). Both have core potentials beyond Ne. On 1 measured peak cross section of a transition metal's compound, BEB on Hartree–Fock's levels is off by 0.30 Å² (2.0%), but that is too few to judge."], "members": [{"member": "CoCp (X = Cp)", "BEB on Hartree–Fock's levels": 15.0, "BEB on G₀W₀'s levels": 17.3}, {"member": "Co(MeCp) (X = MeCp, methylcyclopentadienyl)", "BEB on Hartree–Fock's levels": 17.6, "BEB on G₀W₀'s levels": 20.4}, {"member": "Co(EtCp) (X = EtCp, ethylcyclopentadienyl)", "BEB on Hartree–Fock's levels": 20.1, "BEB on G₀W₀'s levels": 23.3}, {"member": "Co(allyl) (X = allyl, allyl)", "BEB on Hartree–Fock's levels": 11.3, "BEB on G₀W₀'s levels": 13.7}, {"member": "CoH (X = H)", "note": "Hartree–Fock settled in another electronic state than DFT's, so the sum on its levels is rougher than usual. In the reference determinant of CCSD(T), CoH is a mixture of spins (⟨S²⟩ is 2.36, against 2.00 for a pure triplet), which makes CCSD(T) and B2GP-PLYP-D3(BJ) less sure. Its own record has more doubts.", "BEB on Hartree–Fock's levels": 4.49, "BEB on G₀W₀'s levels": 5.0}, {"member": "CoMe (X = Me)", "note": "Hartree–Fock's electronic state is only partly like DFT's, so the sum on its levels is rougher than usual. In the reference determinant of CCSD(T), CoMe is a mixture of spins (⟨S²⟩ is 2.45, against 2.00 for a pure triplet), which makes CCSD(T) and B2GP-PLYP-D3(BJ) less sure. Its own record has more doubts.", "BEB on Hartree–Fock's levels": 6.4, "BEB on G₀W₀'s levels": 8.08}, {"member": "Co(SiH3) (X = SiH3, silyl)", "note": "Hartree–Fock settled in another electronic state than DFT's, so the sum on its levels is rougher than usual.", "BEB on Hartree–Fock's levels": 8.08, "BEB on G₀W₀'s levels": 9.18}, {"member": "Co(SiCl3) (X = SiCl3, trichlorosilyl)", "BEB on Hartree–Fock's levels": 15.8, "BEB on G₀W₀'s levels": 18.3}, {"member": "CoF (X = F)", "note": "Hartree–Fock's electronic state is only partly like DFT's, so the sum on its levels is rougher than usual. The methods disagree on the spin of CoF: the quintet is lower in B2GP-PLYP-D3(BJ), by up to 0.10 eV. The relaxed CoF is taken as the triplet in every method. Its own record has more doubts.", "BEB on Hartree–Fock's levels": 4.18, "BEB on G₀W₀'s levels": 5.67}, {"member": "CoCl (X = Cl)", "note": "Hartree–Fock settled in another electronic state than DFT's, so the sum on its levels is rougher than usual. In the reference determinant of CCSD(T), CoCl is a mixture of spins (⟨S²⟩ is 2.62, against 2.00 for a pure triplet), which makes CCSD(T) and B2GP-PLYP-D3(BJ) less sure. Its own record has more doubts.", "BEB on Hartree–Fock's levels": 6.58, "BEB on G₀W₀'s levels": 7.6}, {"member": "CoBr (X = Br)", "note": "Hartree–Fock settled in another electronic state than DFT's, so the sum on its levels is rougher than usual. In the reference determinant of B2GP-PLYP-D3(BJ), CoBr is a mixture of spins (⟨S²⟩ is 2.90, against 2.00 for a pure triplet), which makes B2GP-PLYP-D3(BJ) less sure. Its own record has more doubts.", "BEB on Hartree–Fock's levels": 7.52, "BEB on G₀W₀'s levels": 8.19}, {"member": "CoI (X = I)", "BEB on Hartree–Fock's levels": 9.23, "BEB on G₀W₀'s levels": 9.14}, {"member": "Co(NH2) (X = NH2, amido)", "note": "In ωB97M-V, Co(NH2) is a mixture of spins (⟨S²⟩ is 2.20, against 2.00 for a pure triplet), and no energy is corrected for that.", "BEB on Hartree–Fock's levels": 6.43, "BEB on G₀W₀'s levels": 7.58}, {"member": "Co(NMe2) (X = NMe2, dimethylamido)", "note": "The methods disagree on the spin of Co(NMe2): the quintet is lower in B2GP-PLYP-D3(BJ), by up to 0.04 eV. The relaxed Co(NMe2) is taken as the triplet in every method. In ωB97M-V, Co(NMe2) is a mixture of spins (⟨S²⟩ is 2.20, against 2.00 for a pure triplet), and no energy is corrected for that. Its own record has more doubts.", "BEB on Hartree–Fock's levels": 12.0, "BEB on G₀W₀'s levels": 13.9}, {"member": "Co(OH) (X = OH, hydroxo)", "note": "Hartree–Fock's electronic state is only partly like DFT's, so the sum on its levels is rougher than usual. In ωB97M-V, Co(OH) is a mixture of spins (⟨S²⟩ is 2.29, against 2.00 for a pure triplet), and no energy is corrected for that.", "BEB on Hartree–Fock's levels": 5.47, "BEB on G₀W₀'s levels": 6.65}, {"member": "Co(OMe) (X = OMe, methoxo)", "note": "Hartree–Fock's electronic state is only partly like DFT's, so the sum on its levels is rougher than usual. The methods disagree on the spin of Co(OMe): the quintet is lower in B2GP-PLYP-D3(BJ), by up to 0.05 eV. The relaxed Co(OMe) is taken as the triplet in every method. Its own record has more doubts.", "BEB on Hartree–Fock's levels": 8.06, "BEB on G₀W₀'s levels": 9.5}, {"member": "Co(O2CH) (X = O2CH, formato)", "note": "In the reference determinant of B2GP-PLYP-D3(BJ), Co(O2CH) is a mixture of spins (⟨S²⟩ is 2.97, against 2.00 for a pure triplet), which makes B2GP-PLYP-D3(BJ) less sure. In B2GP-PLYP-D3(BJ), Co(O2CH) slid away from the electronic state that it started in.", "BEB on Hartree–Fock's levels": 8.21, "BEB on G₀W₀'s levels": 10.1}, {"member": "Co(OAc) (X = OAc, acetato)", "note": "Hartree–Fock settled in another electronic state than DFT's, so the sum on its levels is rougher than usual. In the reference determinant of CCSD(T), Co(OAc) is a mixture of spins (⟨S²⟩ is 2.88, against 2.00 for a pure triplet), which makes CCSD(T) and B2GP-PLYP-D3(BJ) less sure. Its own record has more doubts.", "BEB on Hartree–Fock's levels": 9.61}, {"member": "Co(acac) (X = acac, acetylacetonato)", "note": "Hartree–Fock settled in another electronic state than DFT's, so the sum on its levels is rougher than usual. In the reference determinant of B2GP-PLYP-D3(BJ), Co(acac) is a mixture of spins (⟨S²⟩ is 2.86, against 2.00 for a pure triplet), which makes B2GP-PLYP-D3(BJ) less sure. Its own record has more doubts.", "BEB on Hartree–Fock's levels": 15.9}, {"member": "Co(iPr-amd) (X = iPr-amd, N,N'-diisopropylacetamidinato)", "note": "Hartree–Fock settled in another electronic state than DFT's, so the sum on its levels is rougher than usual. In the reference determinant of B2GP-PLYP-D3(BJ), Co(iPr-amd) is a mixture of spins (⟨S²⟩ is 2.98, against 2.00 for a pure triplet), which makes B2GP-PLYP-D3(BJ) less sure. Its own record has more doubts.", "BEB on Hartree–Fock's levels": 27.3, "BEB on G₀W₀'s levels": 33.4}], "agreement": {"BEB on G₀W₀'s levels against BEB on Hartree–Fock's levels": {"on_each_member's_sign": {"agree": 18, "disagree": 0}, "on_each_pair's_order": {"agree": 146, "disagree": 7}, "mean_difference": 1.85, "mean_absolute_difference_as_percent_of_the_mean_size": 17.2, "mean_absolute_difference_in_changes_between_members_as_percent_of_their_mean_size": 20.9}}}, {"quantity": "the mean static electronic polarisability, in Å³", "methods_and_checks": ["ωB97M-V without its VV10 term, in PySCF, with all electrons in x2c-TZVPPall and diffuse functions. The polarisability is the electronic part alone, from the dipole in small static fields. The check that follows covers only the members that are marked as within it. On 16 measured polarisabilities (of hydrides, halides, three metallocenes and OsO4), ωB97M-V is off by a mean of 0.31 Å³ (3.6%), which passes the limit of 6% that was set beforehand, as do its trends."], "members": [{"member": "CoCp (X = Cp)", "ωB97M-V": 11.5}, {"member": "Co(MeCp) (X = MeCp, methylcyclopentadienyl)", "ωB97M-V": 13.5}, {"member": "Co(EtCp) (X = EtCp, ethylcyclopentadienyl)", "ωB97M-V": 15.3}, {"member": "Co(allyl) (X = allyl, allyl)", "ωB97M-V": 10.4}, {"member": "CoH (X = H)", "note": "In the reference determinant of CCSD(T), CoH is a mixture of spins (⟨S²⟩ is 2.36, against 2.00 for a pure triplet), which makes CCSD(T) and B2GP-PLYP-D3(BJ) less sure. In B2GP-PLYP-D3(BJ), CoH slid away from the electronic state that it started in.", "ωB97M-V": 6.48}, {"member": "CoMe (X = Me)", "note": "In the reference determinant of CCSD(T), CoMe is a mixture of spins (⟨S²⟩ is 2.45, against 2.00 for a pure triplet), which makes CCSD(T) and B2GP-PLYP-D3(BJ) less sure. In B2GP-PLYP-D3(BJ), CoMe slid away from the electronic state that it started in.", "ωB97M-V": 8.63}, {"member": "Co(SiH3) (X = SiH3, silyl)", "ωB97M-V": 10.9}, {"member": "Co(SiCl3) (X = SiCl3, trichlorosilyl)", "ωB97M-V": 15.1}, {"member": "CoF (X = F)", "note": "The methods disagree on the spin of CoF: the quintet is lower in B2GP-PLYP-D3(BJ), by up to 0.10 eV. The relaxed CoF is taken as the triplet in every method. In ωB97M-V, CoF is a mixture of spins (⟨S²⟩ is 2.34, against 2.00 for a pure triplet), and no energy is corrected for that.", "ωB97M-V": 6.28}, {"member": "CoCl (X = Cl)", "note": "In the reference determinant of CCSD(T), CoCl is a mixture of spins (⟨S²⟩ is 2.62, against 2.00 for a pure triplet), which makes CCSD(T) and B2GP-PLYP-D3(BJ) less sure. In B2GP-PLYP-D3(BJ), CoCl slid away from the electronic state that it started in.", "ωB97M-V": 7.02}, {"member": "CoBr (X = Br)", "note": "In the reference determinant of B2GP-PLYP-D3(BJ), CoBr is a mixture of spins (⟨S²⟩ is 2.90, against 2.00 for a pure triplet), which makes B2GP-PLYP-D3(BJ) less sure. In B2GP-PLYP-D3(BJ), CoBr slid away from the electronic state that it started in.", "ωB97M-V": 8.1}, {"member": "CoI (X = I)", "ωB97M-V": 10.0}, {"member": "Co(NH2) (X = NH2, amido)", "note": "In ωB97M-V, Co(NH2) is a mixture of spins (⟨S²⟩ is 2.20, against 2.00 for a pure triplet), and no energy is corrected for that.", "ωB97M-V": 8.48}, {"member": "Co(NMe2) (X = NMe2, dimethylamido)", "note": "It has no value, since the dipole didn't change linearly with the field. The methods disagree on the spin of Co(NMe2): the quintet is lower in B2GP-PLYP-D3(BJ), by up to 0.04 eV. The relaxed Co(NMe2) is taken as the triplet in every method. In ωB97M-V, Co(NMe2) is a mixture of spins (⟨S²⟩ is 2.20, against 2.00 for a pure triplet), and no energy is corrected for that. Its own record has more doubts."}, {"member": "Co(OH) (X = OH, hydroxo)", "note": "In ωB97M-V, Co(OH) is a mixture of spins (⟨S²⟩ is 2.29, against 2.00 for a pure triplet), and no energy is corrected for that.", "ωB97M-V": 7.51}, {"member": "Co(OMe) (X = OMe, methoxo)", "note": "The methods disagree on the spin of Co(OMe): the quintet is lower in B2GP-PLYP-D3(BJ), by up to 0.05 eV. The relaxed Co(OMe) is taken as the triplet in every method. In ωB97M-V, Co(OMe) is a mixture of spins (⟨S²⟩ is 2.33, against 2.00 for a pure triplet), and no energy is corrected for that.", "ωB97M-V": 10.3}, {"member": "Co(O2CH) (X = O2CH, formato)", "note": "In the reference determinant of B2GP-PLYP-D3(BJ), Co(O2CH) is a mixture of spins (⟨S²⟩ is 2.97, against 2.00 for a pure triplet), which makes B2GP-PLYP-D3(BJ) less sure. In B2GP-PLYP-D3(BJ), Co(O2CH) slid away from the electronic state that it started in.", "ωB97M-V": 6.95}, {"member": "Co(OAc) (X = OAc, acetato)", "note": "In the reference determinant of CCSD(T), Co(OAc) is a mixture of spins (⟨S²⟩ is 2.88, against 2.00 for a pure triplet), which makes CCSD(T) and B2GP-PLYP-D3(BJ) less sure. In B2GP-PLYP-D3(BJ), Co(OAc) slid away from the electronic state that it started in.", "ωB97M-V": 9.11}, {"member": "Co(acac) (X = acac, acetylacetonato)", "note": "It has no value, since the dipole didn't change linearly with the field. In the reference determinant of B2GP-PLYP-D3(BJ), Co(acac) is a mixture of spins (⟨S²⟩ is 2.86, against 2.00 for a pure triplet), which makes B2GP-PLYP-D3(BJ) less sure. In B2GP-PLYP-D3(BJ), Co(acac) slid away from the electronic state that it started in."}, {"member": "Co(iPr-amd) (X = iPr-amd, N,N'-diisopropylacetamidinato)", "note": "In the reference determinant of B2GP-PLYP-D3(BJ), Co(iPr-amd) is a mixture of spins (⟨S²⟩ is 2.98, against 2.00 for a pure triplet), which makes B2GP-PLYP-D3(BJ) less sure. In B2GP-PLYP-D3(BJ), Co(iPr-amd) slid away from the electronic state that it started in.", "ωB97M-V": 22.8}]}]}